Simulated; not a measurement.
{"formula": "C15H10O3", "space_group": "Cc", "property": "relaxed structure and formation energy", "method": {"name": "r²SCAN+rVV10", "program": "dft", "known_error": "On molecular and organic crystals with hydrogen in our tests, none with a Hubbard U, it put 14 formation energies 0.1 eV per atom below their measured enthalpies, and made volumes 5% too small, on average. Its competing phases and elements may have used any of our builds. Put on one zero, their energies agreed within 0.13 meV per atom in nine of ten, but about one magnetic run in fifty ended in another state."}, "notes": ["The hull is built from a list of measured and predicted phases of these elements, in the same method. Most of those were relaxed by a learned potential and then loosely by DFT, which in a few left the potential's cell as it was.", "The formation energy leaves out zero-point energy, which matters with so much hydrogen.", "The cohesive energy is relative to free atoms, and not to free molecules.", "An organic compound can lie far above the hull and still keep, since its bonds change only over high barriers.", "The groups are judged by their atoms' distances, and leave out bonds to metals.", "A label such as C1 counts that element's sites, in the structure's order.", "The formation energy is relative to graphite, H₂ molecules and O₂ molecules.", "Our list of phases has no other structure of this formula, so none was compared.", "In a crystal of molecules, the gap in r²SCAN+rVV10 was typically 35 to 45% narrower than by G₀W₀ in our tests."], "values": {"formation_energy_eV_per_atom": -0.174, "energy_above_hull_meV_per_atom": 215, "cohesive_energy_eV_per_atom": 5.44, "band_gap_eV": 2.27, "gap_is_direct": true, "least_direct_gap_eV": 2.27, "density_g_per_cm3": 1.5, "volume_Å3_per_atom": 9.41, "magnetic_order": "none", "covalent_groups_of_non_metals_per_formula_unit": {"C15H10O3": 1}, "dimensions_of_bonding": 0, "is_polar": true, "nearest_neighbours_Å": {"H–O": 1.01, "C–H": 1.08, "C–O": 1.25, "C–C": 1.36}, "neighbours": {"C1, C2, C5 and C11": "1 O at 1.25 to 1.37 Å and 2 C at 1.36 to 1.46 Å", "C3, C4, C6, C7, C8, C9, C13, C14 and C15": "1 H at 1.08 to 1.09 Å and 2 C at 1.36 to 1.43 Å (C–C–C 119 to 122°)", "C10 and C12": "3 C at 1.40 to 1.46 Å", "H1, H2, H3, H4, H5, H7, H8, H9 and H10": "1 C at 1.08 to 1.09 Å", "H6": "1 O at 1.01 Å, facing 1 O at 1.57 Å (O–H···O 177°)", "O1": "1 C at 1.25 Å", "O2": "1 H at 1.01 Å and 1 C at 1.34 Å", "O3": "2 C at 1.34 and 1.37 Å (120° apart)"}, "lowest_mixture_of_other_formulas": [{"formula": "C", "share_of_atoms": 0.5}, {"formula": "H2O", "space_group": "R-3", "share_of_atoms": 0.321, "formation_energy_eV_per_atom": -1.067, "structure_is_from": "the Materials Project"}, {"formula": "CH4", "space_group": "I-43m", "share_of_atoms": 0.179, "formation_energy_eV_per_atom": -0.258, "structure_is_from": "the Materials Project"}], "energy_above_that_mixture_meV_per_atom": 215}, "structure": {"cell": {"a": 5.037, "b": 20.94, "c": 10.049, "beta": 96.19}, "sites": [["C", "4a", 0, 0.0146, 0], ["C", "4a", 0.0119, 0.4342, 0.2751], ["C", "4a", 0.0681, 0.3489, 0.8472], ["C", "4a", 0.1333, 0.2981, 0.7674], ["C", "4a", 0.1418, 0.3267, 0.3508], ["C", "4a", 0.15, 0.1217, 0.0605], ["C", "4a", 0.1576, 0.3763, 0.2639], ["C", "4a", 0.1708, 0.0128, 0.9005], ["C", "4a", 0.2266, 0.2156, 0.431], ["C", "4a", 0.2909, 0.2668, 0.3506], ["C", "4a", 0.3231, 0.1188, 0.9617], ["C", "4a", 0.3336, 0.065, 0.8802], ["C", "4a", 0.3649, 0.1583, 0.4295], ["C", "4a", 0.4981, 0.2594, 0.2696], ["C", "4a", 0.4881, 0.4299, 0.5787], ["H", "4a", 0.0637, 0.2207, 0.4919], ["H", "4a", 0.0569, 0.2011, 0.7098], ["H", "4a", 0.1738, 0.394, 0.847], ["H", "4a", 0.1473, 0.1644, 0.121], ["H", "4a", 0.1805, 0.0289, 0.3373], ["H", "4a", 0.2258, 0.4721, 0.0897], ["H", "4a", 0.3116, 0.1188, 0.4913], ["H", "4a", 0.2908, 0.3031, 0.7029], ["H", "4a", 0.2874, 0.3727, 0.1853], ["H", "4a", 0.3495, 0.4287, 0.6541], ["O", "4a", 0.0311, 0.4813, 0.2], ["O", "4a", 0.3493, 0.4634, 0.0188], ["O", "4a", 0.4797, 0.1712, 0.9484]], "relaxed_in": "r²SCAN+rVV10", "before_relaxation": {"source": "a measured one from the Crystallography Open Database", "space_group": "Cc", "cell": {"a": 5.234, "b": 21.121, "c": 10.243, "beta": 93.52}, "sites": [["C", "4a", 0, 0.0155, 0], ["C", "4a", 0.011, 0.4322, 0.2799], ["C", "4a", 0.044, 0.3474, 0.859], ["C", "4a", 0.115, 0.2979, 0.7823], ["C", "4a", 0.134, 0.3267, 0.3578], ["C", "4a", 0.145, 0.12, 0.0657], ["C", "4a", 0.152, 0.3745, 0.2718], ["C", "4a", 0.169, 0.0152, 0.9016], ["C", "4a", 0.204, 0.2165, 0.4382], ["C", "4a", 0.278, 0.2672, 0.3597], ["C", "4a", 0.316, 0.1183, 0.9672], ["C", "4a", 0.33, 0.0662, 0.8843], ["C", "4a", 0.339, 0.1596, 0.4369], ["C", "4a", 0.486, 0.2592, 0.282], ["C", "4a", 0.487, 0.4314, 0.5808], ["H", "4a", 0.022, 0.216, 0.4734], ["H", "4a", 0.066, 0.203, 0.7404], ["H", "4a", 0.126, 0.386, 0.8554], ["H", "4a", 0.13, 0.162, 0.1114], ["H", "4a", 0.196, 0.021, 0.3634], ["H", "4a", 0.236, 0.468, 0.0754], ["H", "4a", 0.275, 0.126, 0.4854], ["H", "4a", 0.282, 0.296, 0.7354], ["H", "4a", 0.285, 0.372, 0.2074], ["H", "4a", 0.346, 0.429, 0.6364], ["O", "4a", 0.03, 0.477, 0.2044], ["O", "4a", 0.35, 0.4641, 0.0147], ["O", "4a", 0.471, 0.1706, 0.9558]]}}, "measured": ["Measured at 293 K: a = 5.234 Å, b = 21.121 Å, c = 10.243 Å and β = 93.52° (Shoja et al., Zeitschrift für Kristallographie - New Crystal Structures 213, 729, 1998; COD 8101645). The relaxed volume is 6.8% smaller. In the measured cell, the relaxed fractional coordinates put every atom but H within 0.12 Å of its measured place, and every H within 0.32 Å. A measured place of H is often rough, above all where it was found with X-rays, which hardly see H and put it too near the atom that it is bonded to."], "notes_on_the_results": {"notes": ["DFT reaches this structure both by itself and after a learned potential has taken the relaxation's first steps. No distortion of lower symmetry was looked for, except any that an order of spins or orbitals brings, so the crystal may be unstable against one.", "Its volume ends 7% smaller than in the measured structure from which it began. The calculation leaves out thermal and zero-point expansion.", "The strongest bonds, judged by their lengths, form separate C₁₅H₁₀O₃ groups, and the shortest contact between those is H–O at 1.57 Å. Between atoms other than H it is O–O at 2.58 Å.", "No moments survive from a start with parallel spins.", "The band gap is direct, at a point near k = (0.51, 0.09, −0.1). The valence bands are as high at the zone-boundary point k = (0.5, 0.5, 0), to within 0.01 eV. Here k is in the reciprocal axes of the conventional cell."]}, "run_times": {"relaxation_and_ground_state": ["The learned potential PET-MAD, first guess at the structure, which DFT may not use (56 atoms): 26 s on 4 vCPUs (Intel Xeon).", "r²SCAN+rVV10 single point, 2 runs (56 atoms, 20 k-points, spin-polarised): 17 to 19 s each on 16 vCPUs (AMD EPYC).", "r²SCAN+rVV10 relaxation, 5 runs (56 atoms): from 12 s (20 k-points, 2 steps) to 39 s (20 k-points, 15 steps) on 16 vCPUs (AMD EPYC), summing to 1.9 min.", "r²SCAN+rVV10 single point with band energies, 3 runs (56 atoms, 20 k-points): from 21 s (bands at 35 k-points) to 32 s (bands at 60 k-points) on 16 vCPUs (AMD EPYC), summing to 83 s.", "Together these used 63 vCPU-minutes."]}}